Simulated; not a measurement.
{"formula": "CdS", "space_group": "P6_3mc", "property": "the optical frequencies, with the atoms that move in each", "method": {"name": "lattice dynamics at Γ, starting from the crystal as relaxed in rev-vdW-DF2", "program": "VASP 6.6.1", "run_in": "rev-vdW-DF2", "as_run": ["VASP calculated the vibrations at Γ from displacements in rev-vdW-DF2, for the relaxed crystal."], "in_general": "The harmonic frequencies at the zone centre of the primitive cell are calculated in the ground state's own method and magnetic order, for a metal or an insulator. They leave out the longitudinal shift, anharmonicity and the rest of the zone, so they can't show that a crystal is stable. Against 15 or more crystals' measurements, r²SCAN's and HSE06's highest frequency was typically 2 or 3% off, more if soft. Our DFT code gives the force constants, or VASP the forces on displaced atoms, from which our own scripts take them. The scripts impose the crystal's symmetry and the acoustic sum rule, and find the modes."}, "notes": ["VASP calculated the vibrations at Γ from displacements in rev-vdW-DF2, for the relaxed crystal."], "values": {"lowest_optical_vibration_at_Γ_in_cm⁻¹": 39, "highest_vibration_at_Γ_without_the_longitudinal_shift_in_cm⁻¹": 288}, "structure": {"cell": {"a": 4.161, "c": 6.782}, "sites": [["Cd", "2b", "1/3", "2/3", 0], ["S", "2b", "1/3", "2/3", 0.376]], "relaxed_in": "rev-vdW-DF2", "starting_structure": "a measured one from the Crystallography Open Database"}, "notes_on_the_results": {"notes": ["Optical vibrations at Γ in cm⁻¹, each with the element that has the largest share of its kinetic energy: 39 (×2, 83% Cd), 131 (97% Cd), 223 (78% S), 229 (×2, 78% S), 242 (×2, 83% S), 288 (97% S). In a polar crystal these are the transverse frequencies.", "Each element's frequency in cm⁻¹, if one of its atoms moved in every primitive cell, all in step, with the other atoms held, as a root mean square over sites and directions: Cd 112 and S 223. The root mean square of all the frequencies at Γ, with the three acoustic ones as zero, is 177 cm⁻¹."]}, "run_times": {"this_calculation": ["VASP, rev-vdW-DF2 forces in one displaced cell for Γ phonons, 8 runs (4 atoms): from 66 s (320 k-points) to 2.6 min (1,152 k-points) on 16 vCPUs, summing to 14 min."]}}